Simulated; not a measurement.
{"formula": "KBi", "space_group": "P2_1/c", "property": "band gap", "method": {"name": "HSE06, without phonons or spin–orbit coupling, but for the values that name the coupling", "program": "dft", "known_error": "In our tests on 56 compounds of Tl, Pb or Bi, HSE06 without spin–orbit coupling missed the measured gap by 0.5 eV on average, and was usually too wide."}, "notes": ["HSE06's band edges were sought on its k-mesh, at points where the ground state's bands lie at or near their edges, and where its own levels pointed to a narrower gap. So a place that symmetry doesn't fix is usually taken from those bands, and is only rough.", "The change that spin–orbit coupling makes to the gap is from HSE06 made self-consistent with it.", "In our tests on 16 gaps under 4 eV, HSE06 with the coupling was 0.2 eV narrower than measured on average, and it can be 1 eV narrower in an ionic crystal.", "Coordinates of k are in the reciprocal axes of the conventional cell.", "The remaining notes are on the crystal's structure and ground state.", "The ground state's band edges weren't searched for again with spin–orbit coupling, so its gap with that may be too wide. The ground state's two gaps alone don't show whether spin–orbit coupling has inverted the bands."], "caution": "Some of these results are doubtful; see the notes after them.", "values": {"band_gap_eV": 0.82, "gap_type": "indirect", "valence_top_at": "near k = (0.57, 0, −0.43)", "conduction_bottom_at": "near k = (0.41, 0, 0.12)", "least_direct_gap_eV": 0.85, "least_direct_gap_at": "near k = (0.4, 0, 0.23)", "band_gap_with_spin_orbit_eV": 0.54, "least_direct_gap_with_spin_orbit_eV": 0.58}, "structure": {"cell": {"a": 14.228, "b": 7.226, "c": 13.425, "beta": 113.77}, "sites": [["K", "4e", 0.1035, 0.2002, 0.4634], ["K", "4e", 0.1538, 0.5737, 0.6902], ["K", "4e", 0.3483, 0.6267, 0.0529], ["K", "4e", 0.3832, 0.133, 0.8566], ["Bi", "4e", 0.0808, 0.7044, 0.3894], ["Bi", "4e", 0.1102, 0.0669, 0.7286], ["Bi", "4e", 0.3862, 0.1154, 0.1277], ["Bi", "4e", 0.4244, 0.6463, 0.8175]], "relaxed_in": "r²SCAN+rVV10", "starting_structure": "a calculated one from the Materials Project"}, "ground_state": {"method": "r²SCAN+rVV10", "program": "dft", "energy_above_hull_meV_per_atom": 0, "band_gap_eV": 0.61, "band_gap_with_spin_orbit_eV": 0.42, "magnetic_order": "none"}, "notes_on_the_results": {"notes": ["At their nearest, the two edges' k-points lie 0.17 Å⁻¹ apart.", "In so narrow a gap the coupling may have inverted the bands, which this calculation doesn't check."]}, "run_times": {"this_property": ["HSE06 single point with band energies (32 atoms, 9 k-points, bands at 10 k-points): 78 s on 32 vCPUs (Intel Xeon).", "HSE06+SOC single point with band energies (32 atoms, 9 k-points, bands at 3 k-points): 10 min on 32 vCPUs (Intel Xeon).", "Together these used 6.2 vCPU-hours."]}}